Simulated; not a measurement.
{"formula": "Ca2Ni2Ge", "space_group": "Fdd2", "property": "electric field gradients and quadrupole couplings", "method": {"name": "r²SCAN", "program": "our DFT code", "known_error": "In our tests on 74 crystals, 83 quadrupole couplings of various elements lay typically 10% from the measured ones, and within 25% four times in five, though small ones can be far off."}, "notes": ["The gradients are for atoms at rest. Vzz is the tensor's principal value of largest size. A coupling is the size of eQVzz/h, for the isotope's tabulated quadrupole moment Q (Stone, IAEA, INDC(NDS)-0833, 2021).", "The gradient at Ni is less sure than the known error says. In our repeats of gradients over 0.3 × 10²¹ V/m² that passed our other checks, our DFT code's and VASP's sizes differed by over a quarter at 17 of 48 sites of Ni and 12 of 44 of Ir, against 4% of all others."], "caution": "Some of these results are doubtful; see the notes after them.", "values": {"sites": {"Ca": {"Vzz_1e21_V_per_m2": 3.11, "asymmetry": 0.92, "Vzz_axis": "at 60° to its shortest bond (to Ni)", "isotope": "43Ca", "quadrupole_coupling_size_MHz": 3.06, "highest_NQR_line_MHz": 0.597}, "Ni": {"Vzz_1e21_V_per_m2": 3.42, "asymmetry": 0.64, "isotope": "61Ni", "quadrupole_coupling_size_MHz": 13.4, "highest_NQR_line_MHz": 7.14}, "Ge": {"Vzz_1e21_V_per_m2": -5.28, "asymmetry": 0.91, "isotope": "73Ge", "quadrupole_coupling_size_MHz": 25.0, "highest_NQR_line_MHz": 3.88}}}, "structure": {"cell": {"a": 9.313, "b": 14.908, "c": 5.494}, "sites": [["Ca", "16b", 0.0827, 0.202, 0], ["Ni", "16b", 0.0925, 0.1272, 0.4955], ["Ge", "8a", 0, 0, 0.2787]], "relaxed_in": "r²SCAN", "starting_structure": "a guess, made by putting other elements into another crystal's structure, and relaxing or resizing it with learned potentials"}, "ground_state": {"method": "r²SCAN", "program": "our DFT code", "energy_above_hull_meV_per_atom": 35, "magnetic_order": "none"}, "notes_on_the_results": {"notes": ["At Ni and Ge, a coarser mesh of k-points may change the gradient by up to a quarter, or by 0.04 × 10²¹ V/m² where it is small.", "Where the asymmetry is near 1, Vzz's sign and axis say little."]}, "run_times": {"this_property": ["Our DFT code, r²SCAN single point with electric field gradients, 2 runs (10 atoms): 22 s (980 k-points) and 53 s (2,304 k-points) on 16 vCPUs (AMD EPYC)."]}}